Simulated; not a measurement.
{"formula": "Cs2RbAmF6", "space_group": "R-3m", "property": "refractive index and optical absorption", "method": {"name": "r²SCAN by independent particles, moved to HSE06's gap, without excitons, local fields, phonons or spin–orbit coupling", "program": "dft", "known_error": "We have no test on magnets, and in our tests on 54 other crystals with direct gaps over 1.2 eV, it missed the refractive index measured below the gap by 3% on average."}, "notes": ["Spin–orbit coupling, which is left out, splits a partly filled f shell, and may change the gap and this spectrum markedly.", "The onsets share the error of HSE06's gap. We have no test on such magnets, and in our tests on four magnetic dioxides of actinides HSE06 missed the measured gap by 0.3 eV on average.", "Coordinates of k are in the reciprocal axes of the conventional cell.", "The remaining notes are on the crystal's structure and ground state.", "Nearly all the compounds of Am from which the hull is built are copies of like elements' compounds, so a missing competing phase is likelier than usual.", "A partly filled 5f shell has several states in r²SCAN, and a calculation can end in one that is up to 0.1 eV per atom above the lowest, with another gap and another ranking of the magnetic orders. An order of the 5f electrons can distort a crystal far more here than it really does: in our tests it strained a cubic one by 3.5%. In our tests against measurement, r²SCAN bound trivalent americium too weakly, by about 0.8 eV for each Am atom, and tetravalent by 0.4. So it can make americium divalent where it really isn't.", "The ground state's moments on americium are the spins alone, without the orbital moments that spin–orbit coupling brings. In trivalent americium, the usual kind, the orbital moment cancels the spin, so americium may really have no moment.", "r²SCAN puts the filled 5f levels of americium too high and the empty ones too low, so the real gap may be much wider than r²SCAN's, as it was by 1.5 to 2 eV in our tests of three dioxides.", "With spin–orbit coupling a gap in r²SCAN is usually too narrow, so it needn't be nearer the real one than the gap without.", "r²SCAN can choose the wrong magnetic order, or give one to a crystal that really has none."], "caution": "Some of these results are doubtful; see the notes after them.", "values": {"refractive_index_at_long_wavelengths": 1.44, "electronic_permittivity": 2.08, "refractive_index_at_589_nm": 1.45, "refractive_index_at_589_nm_by_polarisation": {"across c": 1.45, "along c": 1.44}, "birefringence_at_long_wavelengths": 0.008, "birefringence_at_589_nm": 0.008, "abbe_number": 88, "onset_of_direct_absorption_at_1_per_μm_eV": 7.07, "onset_above_band_gap_eV": 3.34, "onset_of_direct_absorption_at_10_per_μm_eV": 7.66, "direct_absorption_at_589_nm_per_μm": 0, "efficiency_of_an_ideal_solar_cell_0.5_μm_thick_by_direct_absorption_percent": 0.1}, "structure": {"cell": {"a": 6.833, "c": 18.097}, "sites": [["Cs", "6c", 0, 0, 0.2281], ["Rb", "3a", 0, 0, 0], ["Am", "3b", 0, 0, 0.5], ["F", "18h", 0.1633, 0.8367, 0.5662]], "relaxed_in": "r²SCAN", "starting_structure": "a guess, made by putting other elements into another crystal's structure, with its cell estimated from like compounds, by learned potentials and a fit to DFT's volumes"}, "ground_state": {"method": "r²SCAN", "program": "dft", "energy_above_hull_meV_per_atom": 35, "magnetic_order": "ferromagnetic", "kind_of_order_is_decided_in_this_method": false}, "notes_on_the_results": {"notes": ["Every transition is moved up by 2.81 eV, which makes the least direct gap 3.76 eV, as in HSE06. The band gap in HSE06 is 3.73 eV, and without phonons nothing is absorbed between the two.", "The transition across r²SCAN's least direct gap, at the zone-boundary point k = (0, 0, 1.5), is forbidden or nearly so: its Kane energy 2|p|²/m is under 0.01 eV. No transition at that point up to 3.0 eV higher has a mean Kane energy of 1 eV.", "Direct absorption that is under 1 per μm, but can still matter in a thick piece, begins at the least direct gap of 3.76 eV.", "Some polarisation reaches 1 per μm at 3.77 eV, but from 3.80 to 7.03 eV none does, and only at 7.08 eV do they all. By axis, it is first reached at 7.08 eV across c and 3.77 eV along c. In between, the strongest absorption falls back to 0.00 per μm, at 3.95 eV.", "Up to 11 eV, the mean ε₂, smoothed by 0.1 eV, has peaks of 0.47 at 7.7 eV, 0.58 at 8.2 eV, 0.48 at 8.7 eV and 0.48 at 9.2 eV.", "The shift exceeds the gap that it corrects, so the strength of the absorption near the edge is uncertain. Where that absorption is strong, the index is uncertain too, even at long wavelengths. In a magnet one shift for all transitions is crude, and those within an ion's own shell, which colour many such crystals, are missing. With Am, spin–orbit coupling could lower the edge by anything from almost nothing to about 1.2 eV, and no value from this spectrum is corrected for that. If p, d or f levels of Am form a band edge, spin–orbit coupling mixes them, which can brighten a weak or forbidden transition, though not one that parity forbids, and can shrink the spread between polarisations. r²SCAN misplaces the f levels of Am, so the transitions from or to them are unreliable.", "A weaker band lies below the main absorption, and the onset at 1 per μm may be either's.", "The remaining notes are on the crystal's structure and ground state.", "The crystal's relaxation began in space group Fm-3m with 10 atoms in the primitive cell, and didn't keep that symmetry.", "The magnetic order is undecided, since the lowest states are too close to rank with confidence."]}, "run_times": {"this_property": ["HSE06 single point with band energies, 2 runs (10 atoms, 3×3×3 k-mesh, bands at 4 k-points, spin-polarised): 99 s to 1.7 min each on 16 vCPUs (Intel Xeon).", "PBEsol+U single point, 2 runs (10 atoms, 16 k-points, spin-polarised): 9 to 10 s each on 4 vCPUs (Intel Xeon).", "PBEsol+U search for the lowest filling of the orbitals (10 atoms, 16 k-points, spin-polarised, light settings): 29 s on 4 vCPUs (Intel Xeon).", "r²SCAN single point with independent-particle optics, 2 runs (10 atoms, 200 k-points, spin-polarised): 85 s (1 k-point for the optics, 28 empty bands) and 32 min (58 empty bands, k·p interpolation between the k-points) on 4 vCPUs (Intel Xeon).", "Together these used 3.2 vCPU-hours."]}}